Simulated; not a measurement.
{"formula": "NaNbS6", "space_group": "Cc", "property": "electric field gradients and quadrupole couplings", "method": {"name": "r²SCAN", "program": "dft", "known_error": "In our tests on 74 crystals, 83 quadrupole couplings of various elements lay typically 10% from the measured ones, and within 25% four times in five, though small ones can be far off."}, "notes": ["The gradients are for atoms at rest. Vzz is the tensor's principal value of largest size. A coupling is the size of eQVzz/h, for the isotope's tabulated quadrupole moment Q (Stone, IAEA, INDC(NDS)-0833, 2021). A site's number counts its element's sites in the structure's order.", "The remaining notes are on the crystal's structure and ground state.", "The gap in r²SCAN is typically 20 to 30% too narrow, by our tests."], "values": {"sites": {"Na": {"Vzz_1e21_V_per_m2": -0.49, "asymmetry": 0.71, "Vzz_axis": "at 26° to its shortest bond (to S)", "isotope": "23Na", "quadrupole_coupling_size_MHz": 1.23, "highest_NQR_line_MHz": 0.665}, "Nb": {"Vzz_1e21_V_per_m2": 3.41, "asymmetry": 0.76, "isotope": "93Nb", "quadrupole_coupling_size_MHz": 26.4, "highest_NQR_line_MHz": 4.19}, "S1": {"Vzz_1e21_V_per_m2": 19.3, "asymmetry": 0.34, "isotope": "33S", "quadrupole_coupling_size_MHz": 32.4, "highest_NQR_line_MHz": 16.5}, "S2": {"Vzz_1e21_V_per_m2": 19.5, "asymmetry": 0.22, "isotope": "33S", "quadrupole_coupling_size_MHz": 32.7, "highest_NQR_line_MHz": 16.5}, "S3": {"Vzz_1e21_V_per_m2": 20.6, "asymmetry": 0.19, "isotope": "33S", "quadrupole_coupling_size_MHz": 34.5, "highest_NQR_line_MHz": 17.4}, "S4": {"Vzz_1e21_V_per_m2": 20.7, "asymmetry": 0.72, "isotope": "33S", "quadrupole_coupling_size_MHz": 34.8, "highest_NQR_line_MHz": 18.9}, "S5": {"Vzz_1e21_V_per_m2": 21.8, "asymmetry": 0.79, "isotope": "33S", "quadrupole_coupling_size_MHz": 36.6, "highest_NQR_line_MHz": 20.1}, "S6": {"Vzz_1e21_V_per_m2": 22.7, "asymmetry": 0.8, "isotope": "33S", "quadrupole_coupling_size_MHz": 38.0, "highest_NQR_line_MHz": 20.9}}}, "structure": {"cell": {"a": 7.547, "b": 12.801, "c": 7.237, "beta": 97.36}, "sites": [["Na", "4a", 0, 0.1685, 0], ["Nb", "4a", 0.0086, 0.4862, 0.2526], ["S", "4a", 0.1035, 0.3618, 0.517], ["S", "4a", 0.1598, 0.3907, 0.0101], ["S", "4a", 0.2576, 0.0268, 0.4687], ["S", "4a", 0.3117, 0.1402, 0.2825], ["S", "4a", 0.3347, 0.4707, 0.1999], ["S", "4a", 0.401, 0.1943, 0.826]], "relaxed_in": "r²SCAN", "starting_structure": "a calculated one from the Materials Cloud three-dimensional crystals database, as copied in the data set Massive Atomic Diversity"}, "ground_state": {"method": "r²SCAN", "program": "dft", "energy_above_hull_meV_per_atom": 0, "magnetic_order": "none"}, "run_times": {"this_property": ["r²SCAN single point with electric field gradients (16 atoms, 5×5×5 k-mesh): 9 s on 16 vCPUs (AMD EPYC)."]}}